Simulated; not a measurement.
{"formula": "Ag2ZnSiS4", "space_group": "Pc", "property": "band gap under pressure", "method": {"name": "r²SCAN, from cells of slightly less and more volume with the shape and atoms relaxed, at 0 K", "program": "dft", "known_error": "In our tests of r²SCAN on nine mostly stiff crystals without moments, the gap's dE/d ln V was on average 1.0 eV from the measured one and its dE/dP 7 meV per GPa, though a soft crystal's error per GPa can be many times that."}, "notes": ["The remaining notes are on the crystal's structure and ground state.", "r²SCAN puts Cu's and Ag's filled d levels too high, so such a compound's gap is typically 0.6 to 1.1 eV too narrow, and can close."], "values": {"gap_slope_with_pressure_meV_per_GPa": 48.9, "gap_slope_with_log_volume_eV": -3.27, "least_direct_gap_slope_with_log_volume_eV": -3.12, "hydrostatic_bulk_modulus_GPa": 66.8}, "structure": {"cell": {"a": 6.427, "b": 6.551, "c": 10.162, "beta": 128.79}, "sites": [["Ag", "2a", 0, 0.1533, 0], ["Ag", "2a", 0.2337, 0.3202, 0.7472], ["Zn", "2a", 0.7421, 0.3143, 0.2419], ["Si", "2a", 0.4978, 0.1838, 0.4949], ["S", "2a", 0.1528, 0.1996, 0.4813], ["S", "2a", 0.4096, 0.3156, 0.2731], ["S", "2a", 0.6123, 0.1267, 0.0072], ["S", "2a", 0.8165, 0.3403, 0.7187]], "relaxed_in": "r²SCAN", "starting_structure": "a calculated one from the Materials Project"}, "ground_state": {"method": "r²SCAN", "program": "dft", "energy_above_hull_meV_per_atom": 0, "band_gap_eV": 2.25, "magnetic_order": "none"}, "notes_on_the_results": {"notes": ["With 2% less and more volume (steps of 0.02 in ln V), and the shape and atoms relaxed, the pressure changes by +1.40 and −1.27 GPa, which is a bulk modulus of 66.8 GPa. Each 1% of volume changes a by 0.25%, b by 0.39% and c by 0.35%, and the angles too.", "The r²SCAN gap changes by +66 meV when squeezed and by −64 meV when stretched, so dE/d ln V is −3.27 eV and dE/dP is 48.9 meV per GPa.", "The least direct gap changes by +63 meV when squeezed and by −61 meV when stretched, so its dE/d ln V is −3.12 eV and its dE/dP is 46.6 meV per GPa."]}, "run_times": {"this_property": ["r²SCAN relaxation in a fixed cell, 7 runs (16 atoms, 120 k-points): from 27 s (2 steps) to 2.6 min (7 steps) on 16 vCPUs, summing to 7.5 min.", "r²SCAN single point with band energies, 3 runs (16 atoms, 36 k-points, bands at 50 k-points): 10 to 26 s each on 16 vCPUs (AMD EPYC), summing to 59 s.", "Together these used 2.3 vCPU-hours."]}}